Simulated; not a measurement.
{"material": "amorphous Si₆₀Na₂₂Sr₁₁Y₇ oxide", "family": "silicate glasses and oxynitrides", "design": {"base": "Si", "second": "Sr", "second_percent": 11, "third": "Na", "third_percent": 22, "fourth": "Y", "fourth_percent": 7, "nitrogen": 0}, "nominal_atomic_percent": {"Na": 8.71, "O": 60.4, "Si": 23.76, "Sr": 4.36, "Y": 2.77}, "method": "One cell of this glass, which learned potentials quenched from the melt and DFT then relaxed. One cell's values scatter about the glass's. Springs kept the hot anions from pairing. So fast a quench leaves more disorder than a real glass has, and the composition may really crystallise or unmix. VASP then calculated the cells in r²SCAN+rVV10 at one k-point, without spin. A cell counts as relaxed if no force is over 0.15 eV/Å. A learned potential proposes how the ions follow a strain or a field, and directions in which it slides are pinned. That can leave one cell's modulus a fifth too high. The moduli are Voigt's averages, an upper bound. Neighbours are counted within 1.32 times the cation's usual distance to its three nearest anions, and their means are over the cations. The mean bond length averages each kind of bond's median. The formation energy is from the elements' crystals and molecules, whose runs had their own cutoff and k-meshes, with no correction. The electrons' responses are plain r²SCAN's. The spectrum is of independent electrons on a finer mesh, with the empty bands raised by HSE06's shift. Tauc's line is fitted where α is 30,000 to 200,000 per cm, and no gap is given where it ends well below the cells' lowest transitions. The index is at 633 nm, from ε∞ in a finite field, with that spectrum's dispersion.", "check_against_measurements": {"summary": "Against measurements on dense films and bulk glasses of oxides and oxynitrides, this method's mean error, and its root-mean-square error in a change, were: density 1% low and 5% (45 cases); Young's modulus 18% low and 21% (29 cases); index 1% high and 3% (34 cases); dielectric constant κ 3% low and 37% (76 cases); Tauc gap 13% low and 23% (31 cases, and 1 with no value). Over amorphous materials of all sorts, they were 1% high and 2% for 50 bond lengths, and 1% high and 13% for 53 coordination numbers. No formation energy or thermal conductivity was compared.", "properties": {"density": {"bar": "met", "least_change_taken_as_resolved": "12%"}, "Young's modulus": {"bar": "missed, with an error in a change of 21% (23% among films), against a bar of 11% and 64% for predicting no change", "least_change_taken_as_resolved": "26%"}, "refractive index": {"bar": "missed, with an error in a change of 4.1% among films, against a bar of 3.5% and 19% for predicting no change", "least_change_taken_as_resolved": "7%"}, "dielectric constant κ": {"bar": "missed, with an error in a change of 37% (45% among films), against a bar of 15% and 90% for predicting no change", "least_change_taken_as_resolved": "57%"}, "Tauc gap": {"bar": "missed, with an error in a change of 23%, against a bar of 9% and 39% for predicting no change", "least_change_taken_as_resolved": "26%"}, "mean bond length": {"bar": "missed, with an error in a change of 2.7% among films, against a bar of 2% and 22% for predicting no change", "least_change_taken_as_resolved": "4%"}, "mean coordination number": {"bar": "missed, with an error in a change of 13% (15% among films), against a bar of 10% and 69% for predicting no change", "least_change_taken_as_resolved": "17%"}}}, "atoms_in_the_cell": {"Na": 9, "O": 61, "Si": 24, "Sr": 4, "Y": 3}, "density_g_per_cm3": 2.859, "youngs_modulus_gpa": 62.955, "mean_coordination": 4.65, "mean_bond_length_angstrom": 2.002, "formation_energy_ev_per_atom": -2.994, "static_dielectric_constant": 6.635, "refractive_index": 1.557, "tauc_gap_ev": 6.157, "bulk_modulus_gpa": 35.332, "shear_modulus_gpa": 26.165, "electronic_dielectric_constant": 2.39, "hse06_gap_between_levels_at_gamma_ev": 5.39, "failures": [], "structure_from_the_learned_potential": {"cubic_cell_side_angstrom": 11.332, "positions_angstrom": {"Na": [[2.102, 10.692, 11.168], [7.419, 7.491, 11.319], [3.599, 11.092, 2.44], [1.984, 2.908, 7.207], [7.951, 3.417, 6.262], [11.246, 3.222, 4.977], [9.658, 10.161, 0.618], [9.575, 2.625, 2.379], [2.215, 2.586, 1.991]], "O": [[8.517, 5.974, 9.835], [6.558, 10.729, 10.903], [0.527, 8.768, 4.001], [9.104, 3.794, 11.255], [0.696, 5.177, 7.192], [10.89, 10.786, 2.796], [3.694, 7.791, 2.54], [0.052, 6.167, 2.912], [3.091, 8.187, 9.449], [7.909, 6.171, 4.976], [3.715, 9.272, 7.069], [9.139, 3.916, 4.329], [6.29, 7.793, 1.838], [8.021, 1.488, 0.333], [4.539, 3.231, 1.493], [3.503, 1.641, 3.81], [5.214, 9.728, 3.302], [2.584, 10.59, 4.554], [7.394, 6.966, 7.491], [6.771, 11.063, 6.256], [5.881, 1.37, 8.021], [5.069, 2.084, 10.448], [6.197, 2.174, 5.476], [4.37, 10.435, 9.497], [3.171, 1.077, 0.667], [4.601, 6.361, 8.304], [3.404, 4.591, 6.568], [11.312, 0.563, 7.9], [9.241, 10.544, 5.362], [0.47, 9.534, 6.792], [2.899, 6.863, 5.339], [10.87, 4.799, 9.595], [6.81, 4.429, 3.144], [0.267, 3.453, 2.701], [10.319, 6.145, 0.476], [5.94, 5.217, 6.389], [4.122, 0.705, 6.202], [4.187, 4.743, 4.094], [7.872, 10.756, 1.915], [4.136, 6.293, 10.959], [1.982, 10.487, 8.798], [1.006, 9.198, 1.235], [4.504, 9.499, 0.68], [9.771, 7.7, 8.229], [10.702, 3.002, 7.574], [8.707, 8.908, 10.385], [8.86, 1.213, 7.085], [5.715, 1.013, 1.494], [5.955, 7.841, 5.391], [5.66, 8.245, 9.978], [7.318, 2.99, 9.479], [1.487, 1.341, 5.565], [4.998, 3.782, 8.449], [2.216, 5.112, 1.872], [8.754, 5.988, 2.546], [1.574, 4.804, 4.519], [9.345, 5.198, 7.501], [9.624, 1.743, 9.619], [8.645, 10.094, 7.943], [10.894, 9.786, 9.327], [10.037, 8.269, 2.141]], "Si": [[7.033, 0.254, 0.891], [5.714, 0.997, 6.442], [5.782, 2.537, 9.109], [9.414, 9.135, 9.024], [2.928, 0.774, 5.038], [0.511, 10.359, 8.147], [4.717, 5.008, 7.443], [9.708, 5.185, 10.658], [10.088, 1.583, 8.08], [5.324, 9.74, 10.603], [10.814, 4.599, 7.962], [3.333, 9.58, 8.549], [3.06, 5.29, 5.069], [4.395, 7.181, 9.689], [10.116, 6.644, 2.044], [8.154, 5.034, 3.772], [4.974, 8.67, 2.088], [8.372, 10.994, 6.619], [6.729, 6.616, 6.015], [4.535, 1.877, 0.641], [1.051, 4.818, 2.907], [0.073, 9.276, 2.527], [8.466, 2.484, 10.495], [8.699, 6.49, 8.268]], "Sr": [[7.627, 9.162, 3.662], [0.517, 7.193, 5.833], [2.093, 7.17, 0.666], [4.832, 5.61, 1.861]], "Y": [[3.941, 8.751, 4.958], [5.277, 2.922, 3.629], [0.215, 10.776, 4.935]]}}, "structure_relaxed_by_dft": {"cubic_cell_side_angstrom": 11.284, "positions_angstrom": {"Na": [[2.072, 10.624, 11.087], [7.394, 7.419, 0.015], [3.434, 11.012, 2.401], [1.965, 2.9, 7.19], [7.91, 3.377, 6.21], [11.186, 3.153, 4.938], [9.621, 10.176, 0.681], [9.494, 2.6, 2.346], [2.198, 2.6, 1.932]], "O": [[8.468, 5.936, 9.779], [6.574, 10.675, 10.911], [0.534, 8.726, 4.01], [9.077, 3.789, 11.237], [0.737, 5.131, 7.171], [10.842, 10.761, 2.824], [3.658, 7.771, 2.512], [0.044, 6.141, 2.917], [3.098, 8.202, 9.397], [7.875, 6.158, 4.918], [3.728, 9.273, 7.008], [9.097, 3.893, 4.298], [6.262, 7.798, 1.838], [7.997, 1.496, 0.358], [4.487, 3.236, 1.431], [3.449, 1.636, 3.749], [5.149, 9.734, 3.281], [2.535, 10.55, 4.529], [7.378, 6.977, 7.428], [6.718, 10.951, 6.252], [5.873, 1.392, 7.942], [5.083, 2.02, 10.385], [6.213, 2.102, 5.376], [4.421, 10.425, 9.425], [3.13, 1.065, 0.618], [4.583, 6.357, 8.249], [3.401, 4.547, 6.546], [11.238, 0.532, 7.821], [9.195, 10.404, 5.414], [0.499, 9.446, 6.79], [2.876, 6.804, 5.303], [10.82, 4.754, 9.542], [6.776, 4.394, 3.088], [0.24, 3.427, 2.658], [10.308, 6.144, 0.458], [5.946, 5.171, 6.372], [4.094, 0.721, 6.151], [4.176, 4.674, 4.068], [7.849, 10.789, 2.009], [4.103, 6.276, 10.905], [2.009, 10.499, 8.744], [1.036, 9.191, 1.26], [4.466, 9.481, 0.657], [9.75, 7.685, 8.233], [10.623, 2.981, 7.507], [8.72, 8.848, 10.439], [8.78, 1.187, 7.07], [5.672, 1.032, 1.509], [5.887, 7.782, 5.334], [5.665, 8.212, 9.938], [7.32, 2.979, 9.433], [1.456, 1.35, 5.549], [4.991, 3.79, 8.458], [2.202, 5.092, 1.867], [8.708, 5.96, 2.492], [1.557, 4.738, 4.502], [9.324, 5.206, 7.434], [9.618, 1.725, 9.597], [8.587, 10.06, 8.014], [10.889, 9.753, 9.333], [10.004, 8.254, 2.146]], "Si": [[7.008, 0.277, 0.941], [5.693, 0.969, 6.38], [5.784, 2.526, 9.061], [9.398, 9.097, 9.065], [2.89, 0.787, 4.998], [0.529, 10.306, 8.124], [4.707, 4.985, 7.417], [9.676, 5.172, 10.609], [10.029, 1.563, 8.037], [5.332, 9.712, 10.557], [10.775, 4.572, 7.909], [3.359, 9.589, 8.488], [3.047, 5.228, 5.043], [4.384, 7.17, 9.639], [10.076, 6.631, 2.028], [8.114, 5.009, 3.724], [4.933, 8.666, 2.07], [8.312, 10.901, 6.651], [6.699, 6.585, 5.97], [4.499, 1.862, 0.61], [1.031, 4.785, 2.898], [0.085, 9.252, 2.543], [8.458, 2.477, 10.465], [8.668, 6.482, 8.221]], "Sr": [[7.559, 9.15, 3.698], [0.491, 7.132, 5.807], [2.057, 7.13, 0.655], [4.807, 5.599, 1.872]], "Y": [[3.875, 8.706, 4.909], [5.27, 2.846, 3.544], [0.192, 10.726, 4.964]]}}, "run_times": ["melt and quench on the learned potential PET-MAD-S 1.6 (with VASP's single points, to correct its pressure), 6 runs (99 to 103 atoms): 3,937 to 8,478 s each on 4 vCPUs (AMD EPYC, Intel Xeon).", "r²SCAN+rVV10 relaxation in VASP, 6 runs (99 to 103 atoms): 788 to 7,534 s each on 16 vCPUs (AMD EPYC, Intel Xeon).", "r²SCAN response to a field in VASP, 4 runs (99 to 103 atoms): 1,985 to 2,696 s each on 16 vCPUs (AMD EPYC).", "r²SCAN+rVV10 force constants in VASP, 4 runs (99 to 103 atoms): 1,210 to 1,617 s each on 16 vCPUs (AMD EPYC).", "r²SCAN+rVV10 elastic constants in VASP, with no result: 1,996 s on 16 vCPUs (AMD EPYC).", "HSE06 levels in VASP, 4 runs (99 to 103 atoms): 190 to 366 s each on 16 vCPUs (AMD EPYC, Intel Xeon).", "r²SCAN optical spectrum in VASP, 4 runs (99 to 103 atoms): 738 to 917 s each on 16 vCPUs (AMD EPYC).", "r²SCAN response to a field in VASP (again, by damped steps, as the Born charges had missed their sum rule) (103 atoms): 1,936 s on 16 vCPUs (AMD EPYC).", "r²SCAN+rVV10 elastic constants in VASP, 5 runs (99 to 103 atoms): 1,573 to 3,048 s each on 16 vCPUs (AMD EPYC)."]}